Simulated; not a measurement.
{"formula": "Ga2SnGeS6", "space_group": "Fdd2", "property": "relaxed structure and ground state", "method": {"name": "optB88-vdW", "program": "VASP 6.6.1", "in_general": "The crystal is relaxed with density functional theory in VASP, a plane-wave PAW code, using optB88-vdW, a nonlocal van der Waals functional, with spin. DFT starts from a learned potential's guess (PET-MAD or PET-OMat) where that lies near the starting structure, and from the starting structure too where the guess goes far. A few collinear magnetic orders are tried wherever a moment survives, and the relaxation keeps the starting symmetry unless such an order lowers it. All this is at 0 K, for perfectly ordered crystals, without zero-point energy, spin–orbit coupling or a Hubbard U. VASP gives the energies, forces and stresses, and our own optimiser moves the atoms and the cell, with the stress corrected for the finite cutoff."}, "structure": {"cell": {"a": 7.268, "b": 45.546, "c": 11.687}, "sites": [["Ga", "16b", 0.0085, 0.1844, 0], ["Ga", "16b", 0.0247, 0.1337, 0.2301], ["Sn", "16b", 0.0401, 0.326, 0.1034], ["Ge", "8a", 0, 0, 0.3159], ["Ge", "8a", 0, 0, 0.8022], ["S", "16b", -0.004, 0.04, 0.2052], ["S", "16b", 0.0169, 0.3704, 0.9241], ["S", "16b", -0.0074, 0.1441, 0.8906], ["S", "16b", 0.009, 0.2548, 0.1805], ["S", "16b", 0.0171, 0.0393, 0.6845], ["S", "16b", 0.0916, 0.1814, 0.188]], "relaxed_in": "optB88-vdW", "starting_structure": "a calculated one from the Materials Project", "before_relaxation": {"space_group": "Fdd2", "cell": {"a": 7.259, "b": 45.747, "c": 12.06}, "sites": [["Ga", "16b", 0.0099, 0.183, 0], ["Ga", "16b", 0.0344, 0.1339, 0.2278], ["Sn", "16b", 0.0325, 0.3236, 0.0823], ["Ge", "8a", 0, 0, 0.3041], ["Ge", "8a", 0, 0, 0.7956], ["S", "16b", 0.0023, 0.0402, 0.2004], ["S", "16b", 0.0024, 0.3684, 0.9187], ["S", "16b", 0.0046, 0.1435, 0.8942], ["S", "16b", 0.0065, 0.2548, 0.1655], ["S", "16b", 0.0135, 0.0392, 0.6837], ["S", "16b", 0.0911, 0.1813, 0.1804]]}}, "values": {"volume_Å3_per_atom": 24.18, "density_g_per_cm3": 3.59, "formation_energy_eV_per_atom": -0.549, "band_gap_eV": 1.14, "least_direct_gap_eV": 1.14, "magnetic_order": "none"}, "notes_on_the_results": {"notes": ["Relaxed Ga₂SnGeS₆: space group Fdd2, 40 atoms in the primitive cell, 24.18 Å³ per atom, 3.59 g/cm³", "Neighbours: Ga1 and Ga2 have 4 S at 2.24 to 2.36 Å [GaS₄ tetrahedron, angles 98 to 121°]. Sn has 6 S at 2.87 to 3.37 Å [1 more S at 3.51 Å]. Ge1 and Ge2 have 4 S at 2.23 to 2.32 Å [GeS₄ tetrahedron, angles 99 to 121°]. S1 and S5 have 1 Ge at 2.23 to 2.26 Å, 1 Ga at 2.30 to 2.36 Å (Ge–S–Ga 99 to 106°) and 1 Sn at 2.94 to 3.16 Å. S2 has 2 Ga at 2.30 Å (100° apart) and 2 Sn at 2.92 and 3.25 Å. S3 has 2 Ga at 2.24 and 2.28 Å (103° apart). S4 has 2 Ge at 2.32 Å (103° apart) and 1 Sn at 3.37 Å. S6 has 2 Ga at 2.28 Å (102° apart) and 1 Sn at 2.87 Å. The shortest Ga–Ge distance is 3.52 Å, Ga–Sn 3.53 Å, Ga–Ga 3.53 Å, Ge–Ge 3.64 Å and Sn–Ge 3.83 Å.", "DFT ends in this structure both from the starting structure and from a learned potential's guess.", "Formation energy: −0.549 eV per atom, from α-Ga (space group Cmce), grey Sn (space group Fd-3m), Ge (space group Fd-3m) and orthorhombic S₈ (space group Fddd).", "Magnetism: no moments survive from a start with parallel spins.", "Band gap (optB88-vdW): 1.14 eV, direct, at Γ."]}, "run_times": {"this_calculation": ["The learned potential PET-MAD, first guess at the structure, which DFT may not use (40 atoms): 12 s on 4 vCPUs (Intel Xeon).", "VASP, optB88-vdW single point, 3 runs (40 atoms): from 3.5 min to 7.0 min (both of those: 9 k-points, spin-polarised, light settings) on 32 vCPUs, summing to 17 min.", "The learned potential PET-OMat, finite-difference Hessian to precondition DFT's relaxation, 2 runs (40 atoms): 15 to 16 s each on 4 vCPUs (AMD EPYC).", "VASP, optB88-vdW relaxation, 2 runs (40 atoms, 9 k-points): 11 min (4 steps) and 15 min (6 steps) on 32 vCPUs.", "VASP, optB88-vdW single point with band energies (40 atoms, 15 k-points, bands at 51 k-points): 28 min on 32 vCPUs (Intel Xeon).", "Together these used 38 vCPU-hours."]}}